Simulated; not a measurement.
{"material": "CuZn(110) on HfO₂(110) (polar orthorhombic hafnia structure)", "family": "metal films on oxides and halides", "design": {"metal": "CuZn(110)", "substrate": "o-HfO2(110)"}, "interface": "CuZn(110) on HfO₂(110) (polar orthorhombic hafnia structure)", "metal_structure": "caesium chloride", "model": "A clean film on a clean face, at 0 K. It is strained to a common cell with at least six of its atoms to a layer, and never to a smaller one or a multiple of that, even where the two lattices match, so it usually meets the face at many different sites. The work of adhesion is the work to part them, or twice the metal's surface energy if that is less. The contact angle follows from it by the Young–Dupré equation.", "method": "r²SCAN+rVV10 with PAW at 450 eV, in the DFT code. The learned potential PET-MAD searched for the face's reconstruction and the film's placing, and DFT relaxed the lowest that it found, with the ceramic's lower half held and the film's outer layers rigid. There is no dipole correction. Each material's crystal and surface energy, and an insulator's band edges, were calculated once beforehand, and aren't among this design's timed runs.", "check_against_measurements": {"summary": "The work of adhesion was compared with published wetting, mostly read at second hand (Harding 1970, Ogino 1973, Li 1992, Gladkikh 2015, and others). Nearly all is of liquid drops, whose works were divided by 0.78, the median ratio of the liquids' measured tensions to the calculated surface energies. On 46 pairs, changes were 0.73 J/m² off, against 0.84 for predicting none, but changes of substrate alone were no better than predicting none, and Fe, Co and Ni on silica came out about 1 J/m² too low. So the least change is supported only for a change of metal. A single contact angle, fitted to all pairs, does better, at 0.60. Pairs that reacted in the laboratory were left out, though some are allowed here, such as Ti on MgO. The angle was not scored, and the height and the barrier are unchecked. Three pairs that were found later, on Y₂O₃ and BaTiO₃, were missed by 0.4 to 0.6 J/m², and leave those figures nearly as they are. Only 16 of the listed crystals were compared, so the rest are unchecked, as are films of Sb, Bi and compounds.", "properties": {"work of adhesion": {"bar": "missed, with an error in a change of 0.73 J/m² where at most 0.45 was allowed, and 73% of signs right where 80% were needed", "least_change_taken_as_resolved": "0.8 J/m²"}}, "failed": {"a work of adhesion's change between two substrates": "an error in a change of 0.68 J/m², against a bar of 0.45 and 0.60 for predicting no change"}}, "warnings": ["The film is perfectly ordered, and none of its elements is let gather at a face. Its contact angle is only formal."], "work_of_adhesion_J_per_m2": 1.33, "work_to_part_J_per_m2": 1.33, "work_to_part_before_sides_relax_J_per_m2": 1.74, "work_to_part_by_PET_MAD_J_per_m2": 0.99, "given_back_as_sides_relax_J_per_m2": {"film": 0.14, "ceramic": 0.28}, "contact_angle_degrees": 100, "metal_surface_energy_J_per_m2": 1.61, "ceramic_surface_energy_mean_of_both_faces_J_per_m2": 2.02, "first_layer_above_highest_ceramic_atom_angstrom": 2.15, "first_layer_to_nearest_ceramic_atom": {"Cu–O": {"least_angstrom": 2.04, "mean_angstrom": 2.82, "film_atoms": 3, "film_atoms_near_the_least": 1, "near_means_within_angstrom": 0.35}, "Cu–Hf": {"least_angstrom": 2.87, "mean_angstrom": 3.04, "film_atoms": 3, "film_atoms_near_the_least": 3, "near_means_within_angstrom": 0.35}, "Zn–O": {"least_angstrom": 1.98, "mean_angstrom": 2.48, "film_atoms": 3, "film_atoms_near_the_least": 2, "near_means_within_angstrom": 0.35}, "Zn–Hf": {"least_angstrom": 2.97, "mean_angstrom": 3.19, "film_atoms": 3, "film_atoms_near_the_least": 2, "near_means_within_angstrom": 0.35}}, "in_the_top_angstrom_of_a_cell_of_the_bare_face": "4 O and 2 Hf", "area_angstrom2": 36.6, "film_principal_strains": [0.0182, 0.0022], "angle_as_laid_between_film_shortest_in_plane_bond_and_face_shortest_repeat_degrees": 0.0, "k_mesh": [5, 4, 1], "electron_barrier_with_HSE06_edges_eV": 2.61, "ceramic_HSE06_gap_on_its_mesh_eV": 6.14, "barrier_range_over_the_middle_atoms_eV": 0.33, "barrier_definition": "The bulk's HSE06 conduction edge, lined up on the electrostatic potential at the slab's middle atoms, less the slab's r²SCAN+rVV10 Fermi level. The range is the span of those atoms' line-ups. That span is between single sites of a thin, relaxed slab, and isn't the mean's error. In 173 test designs the innermost atoms alone moved the mean by at most about 0.25 eV.", "bulk_HSE06_and_r2SCAN_edges_seconds_on_16_CPUs": 103, "crystals": ["HfO₂ is indexed in Pca21, with a = 5.230 Å, b = 5.018 Å, c = 5.045 Å, as DFT relaxed it. It started from the Materials Project's entry mp-685097, which PET-MAD relaxed first.", "CuZn is indexed in Pm-3m, with a = 2.906 Å, as DFT relaxed it. It started from the Crystallography Open Database's entry 9008814, which PET-MAD relaxed first."], "structure_relaxed_by_PET_MAD": {"cell_angstrom": [[0.0, 5.045, 0.0], [-7.248, 0.0, 0.0], [0.0, 0.0, 28.752]], "elements": ["O", "O", "O", "Hf", "Hf", "O", "O", "Hf", "Hf", "O", "O", "O", "O", "O", "O", "Hf", "Hf", "O", "O", "Hf", "Hf", "O", "O", "O", "O", "O", "O", "Hf", "Hf", "O", "O", "Hf", "Hf", "O", "O", "O", "Zn", "Zn", "Zn", "Cu", "Cu", "Cu", "Zn", "Zn", "Zn", "Cu", "Cu", "Cu", "Zn", "Zn", "Zn", "Cu", "Cu", "Cu", "Zn", "Zn", "Zn", "Cu", "Cu", "Cu"], "positions_angstrom": [[-2.454, 1.201, 5.5], [-6.848, 3.395, 5.515], [-2.361, 3.814, 5.672], [-4.039, 0.007, 5.947], [-0.706, 4.972, 5.973], [-5.944, 0.827, 6.04], [-4.441, 3.233, 6.796], [-2.484, 2.509, 7.228], [-6.286, 2.542, 7.247], [-0.796, 1.267, 7.596], [-3.631, 0.718, 7.706], [-0.757, 3.81, 7.702], [-5.897, 1.255, 9.059], [-3.083, 3.217, 9.101], [-5.81, 3.787, 9.154], [-0.362, 0.016, 9.394], [-4.152, 5.023, 9.566], [-2.184, 0.693, 9.977], [-0.677, 3.227, 10.438], [-5.98, 2.509, 10.836], [-2.495, 2.52, 10.989], [-4.317, 1.25, 11.249], [-7.044, 0.708, 11.307], [-4.216, 3.768, 11.324], [-2.142, 1.276, 12.712], [-6.511, 3.239, 12.722], [-2.056, 3.783, 12.793], [-3.84, -0.015, 13.032], [-0.379, 5.02, 13.14], [-5.653, 0.678, 13.662], [-4.165, 3.24, 14.173], [-2.21, 2.478, 14.474], [-6.043, 2.482, 14.539], [-0.528, 1.271, 14.763], [-3.171, 0.675, 14.89], [-0.474, 3.721, 14.9], [-10.359, 5.089, 16.747], [-7.84, 6.331, 16.945], [-12.626, 8.661, 17.238], [-10.233, 7.659, 17.275], [-7.965, 3.812, 16.961], [-12.609, 6.199, 17.304], [-11.564, 7.137, 19.278], [-9.074, 8.687, 19.188], [-13.966, 5.072, 19.089], [-9.165, 6.138, 19.063], [-14.078, 7.592, 19.047], [-11.403, 4.652, 19.091], [-10.298, 5.272, 21.197], [-7.882, 6.953, 21.197], [-12.714, 8.635, 21.197], [-10.298, 7.794, 21.197], [-7.882, 4.431, 21.197], [-12.714, 6.112, 21.197], [-11.506, 6.953, 23.252], [-9.09, 8.635, 23.252], [-13.922, 5.272, 23.252], [-9.09, 6.112, 23.252], [-13.922, 7.794, 23.252], [-11.506, 4.431, 23.252]]}, "structure_relaxed_by_DFT": {"cell_angstrom": [[0.0, 5.045, 0.0], [-7.248, 0.0, 0.0], [0.0, 0.0, 28.752]], "elements": ["O", "O", "O", "Hf", "Hf", "O", "O", "Hf", "Hf", "O", "O", "O", "O", "O", "O", "Hf", "Hf", "O", "O", "Hf", "Hf", "O", "O", "O", "O", "O", "O", "Hf", "Hf", "O", "O", "Hf", "Hf", "O", "O", "O", "Zn", "Zn", "Zn", "Cu", "Cu", "Cu", "Zn", "Zn", "Zn", "Cu", "Cu", "Cu", "Zn", "Zn", "Zn", "Cu", "Cu", "Cu", "Zn", "Zn", "Zn", "Cu", "Cu", "Cu"], "positions_angstrom": [[-2.454, 1.201, 5.5], [-6.848, 3.395, 5.515], [-2.361, 3.814, 5.672], [-4.039, 0.007, 5.947], [-0.706, 4.972, 5.973], [-5.944, 0.827, 6.04], [-4.441, 3.233, 6.796], [-2.484, 2.509, 7.228], [-6.286, 2.542, 7.247], [-0.796, 1.267, 7.596], [-3.631, 0.718, 7.706], [-0.757, 3.81, 7.702], [-5.897, 1.255, 9.059], [-3.083, 3.217, 9.101], [-5.81, 3.787, 9.154], [-0.362, 0.016, 9.394], [-4.152, 5.023, 9.566], [-2.184, 0.693, 9.977], [-0.674, 3.209, 10.407], [-5.979, 2.512, 10.842], [-2.491, 2.528, 10.995], [-4.316, 1.256, 11.237], [-7.025, 0.691, 11.291], [-4.212, 3.771, 11.311], [-2.123, 1.278, 12.682], [-6.506, 3.232, 12.71], [-2.034, 3.783, 12.762], [-3.829, -0.01, 13.027], [-0.374, 5.024, 13.139], [-5.644, 0.673, 13.653], [-4.147, 3.213, 14.101], [-2.199, 2.492, 14.458], [-6.019, 2.478, 14.531], [-0.518, 1.284, 14.745], [-3.135, 0.65, 14.847], [-0.456, 3.731, 14.881], [-10.374, 5.111, 16.736], [-7.881, 6.357, 16.926], [-12.623, 8.682, 17.19], [-10.257, 7.669, 17.212], [-7.977, 3.84, 16.902], [-12.631, 6.216, 17.247], [-11.586, 7.168, 19.217], [-9.094, 8.712, 19.118], [-13.993, 5.075, 19.008], [-9.2, 6.167, 19.03], [-14.102, 7.593, 18.984], [-11.428, 4.677, 19.054], [-10.312, 5.283, 21.129], [-7.896, 6.965, 21.129], [-12.728, 8.646, 21.129], [-10.312, 7.805, 21.129], [-7.896, 4.442, 21.129], [-12.728, 6.124, 21.129], [-11.52, 6.965, 23.184], [-9.104, 8.646, 23.184], [-13.936, 5.283, 23.184], [-9.104, 6.124, 23.184], [-13.936, 7.806, 23.184], [-11.52, 4.442, 23.184]]}, "run_times": ["search of a film's placings with PET-MAD (60 atoms): 72 s on 16 vCPUs (AMD EPYC).", "r²SCAN+rVV10 relaxation of a slab, 5 runs (24 to 60 atoms): 45 to 261 s each on 16 vCPUs (AMD EPYC, Intel Xeon).", "r²SCAN+rVV10 levels of a slab (60 atoms): 90 s on 16 vCPUs (AMD EPYC)."]}